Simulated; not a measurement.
{"formula": "Cs2Cu(SeO4)2·4H2O", "space_group": "P2_1/c", "property": "band gap and magnetic moments under pressure", "method": {"name": "r²SCAN, from cells of slightly less and more volume with the shape and atoms relaxed, at 0 K", "program": "dft", "known_error": "In our tests of r²SCAN on nine mostly stiff crystals without moments, the gap's dE/d ln V was on average 1.0 eV from the measured one and its dE/dP 7 meV per GPa, though a soft crystal's error per GPa can be many times that, and those tests say nothing of a magnet's slopes."}, "notes": ["The remaining notes are on the crystal's structure and ground state.", "r²SCAN can choose the wrong magnetic order, or give one to a crystal that really has none."], "caution": "The crystal's structure or ground state is in some doubt; see the notes after the results.", "values": {"gap_slope_with_pressure_meV_per_GPa": -182, "gap_slope_with_log_volume_eV": 3.83, "least_direct_gap_slope_with_log_volume_eV": 3.83, "log_moment_slope_with_log_volume": null, "hydrostatic_bulk_modulus_GPa": 21.0}, "structure": {"cell": {"a": 7.483, "b": 7.944, "c": 11.983, "beta": 110.22}, "sites": [["Cs", "4e", 0.2885, 0.1196, 0.7435], ["Cu", "2a", 0, 0, 0], ["H", "4e", 0.1681, 0.1474, 0.4338], ["H", "4e", 0.1845, 0.549, 0.7192], ["H", "4e", 0.2646, 0.6603, 0.6347], ["H", "4e", 0.3204, 0.2315, 0.015], ["Se", "4e", 0.2643, 0.7133, 0.9308], ["O", "4e", 0.1019, 0.633, 0.3971], ["O", "4e", 0.1582, 0.5462, 0.8542], ["O", "4e", 0.184, 0.2412, 0.9705], ["O", "4e", 0.2157, 0.5477, 0.6452], ["O", "4e", 0.3391, 0.6743, 0.0744], ["O", "4e", 0.4372, 0.7257, 0.3858]], "relaxed_in": "r²SCAN", "starting_structure": "a measured one from the Crystallography Open Database"}, "ground_state": {"method": "r²SCAN", "program": "dft", "energy_above_hull_meV_per_atom": 0, "band_gap_eV": 1.76, "magnetic_order": "ferromagnetic", "kind_of_order_is_decided_in_this_method": false}, "notes_on_the_results": {"notes": ["With 2% less and more volume (steps of 0.02 in ln V), and the shape and atoms relaxed, in the same magnetic order, the pressure changes by +0.45 and −0.39 GPa, which is a bulk modulus of 21.0 GPa. Each 1% of volume changes a by 0.33%, b by 0.46% and c by 0.13%, and the angles too.", "The r²SCAN gap changes by −76 meV when squeezed and by +78 meV when stretched, so dE/d ln V is 3.83 eV and dE/dP is −182.4 meV per GPa.", "The gap stays direct, so the least direct gap has nearly the same slope.", "The moments are too weak for a slope, at 0.045 μB per atom. From the squeezed cell to the stretched one, the integral of the spin density's size is 0.044, 0.045 and 0.045 μB per atom.", "The remaining notes are on the crystal's structure and ground state.", "The magnetic order is undecided, since the lowest states are too close to rank with confidence. The spins lie 7.2 Å or more apart and hardly couple, so they would be paramagnetic at all but the lowest temperatures.", "Without a U, the gap in r²SCAN of a compound with moments on an open d shell can be several times too narrow."]}, "run_times": {"this_property": ["r²SCAN relaxation in a fixed cell, 9 runs (50 atoms, 60 k-points, spin-polarised): from 53 s (2 steps) to 2.8 min (6 steps) on 16 vCPUs, summing to 15 min.", "r²SCAN single point with band energies, 3 runs (50 atoms, 60 k-points, bands at 42 k-points, spin-polarised): 39 to 60 s each on 16 vCPUs (AMD EPYC), summing to 2.5 min.", "Together these used 4.8 vCPU-hours."]}}